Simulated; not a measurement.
{"formula": "Zr4Fe2Al5", "space_group": "P2/m", "property": "Bader charges", "method": {"name": "r²SCAN, with Bader's analysis of the density", "program": "our DFT code", "known_error": "In our tests on over 100 crystals, our DFT code's and VASP's mean charges of an element differed by 0.01 e in the median, and by about 0.3 e at most, in perchlorates, where our DFT code's match a calculation with all the electrons."}, "notes": ["Sites are numbered by element in the order of the structure's list, and are given only where an element's atoms differ by 0.05 e or more.", "A Bader charge is not an oxidation state: in a salt it's usually smaller, and in an alloy it also counts how the atoms share the space.", "Our own script averages the atoms' charges, and gives any maximum of the density on a bond between two like atoms of a non-metal or metalloid to those atoms.", "Electrons between the atoms, as in an electride, count as an atom's unless the density has a maximum there.", "The remaining notes are on the crystal's structure and ground state.", "r²SCAN puts the magnetic metals Cr, Fe and Co too low in energy beside many of their compounds, so one that has been made can seem unstable, most of all where that element is among its competing phases.", "r²SCAN can give a metal moments that are too large, or that the real one lacks, and can choose the wrong order."], "values": {"mean_charges_e": {"Zr": 1.2, "Fe": -1.3, "Al": -0.44}, "charges_of_unlike_sites_e": {"Zr1": 1.25, "Zr2": 1.14, "Al1": -0.62, "Al2": -0.38, "Al3": -0.4}, "mean_basin_volumes_Å3": {"Zr": 15.9, "Fe": 17.7, "Al": 20.1}}, "structure": {"cell": {"a": 7.028, "b": 3.25, "c": 8.761, "beta": 94.94}, "sites": [["Zr", "2m", 0.258, 0, 0.557], ["Zr", "2m", 0.3291, 0, 0.1364], ["Fe", "2n", 0.4339, 0.5, 0.3731], ["Al", "1b", 0, 0.5, 0], ["Al", "2n", 0.0525, 0.5, 0.3103], ["Al", "2n", 0.322, 0.5, 0.8467]], "relaxed_in": "r²SCAN", "starting_structure": "a calculated one from the Open Quantum Materials Database"}, "ground_state": {"method": "r²SCAN", "program": "our DFT code", "energy_above_hull_meV_per_atom": 168, "magnetic_order": "ferromagnetic"}, "run_times": {"this_property": ["Our DFT code, r²SCAN single point with Bader charges (11 atoms, 448 k-points, spin-polarised): 21 s on 16 vCPUs (AMD EPYC)."]}}